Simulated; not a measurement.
{"formula": "C15H18Cl2O3", "space_group": "P-1", "property": "electric field gradients and quadrupole couplings", "method": {"name": "r²SCAN+rVV10", "program": "dft", "known_error": "In our tests on 74 crystals, 83 quadrupole couplings of various elements lay typically 10% from the measured ones, and within 25% four times in five, though small ones can be far off."}, "notes": ["The gradients are for atoms at rest. Vzz is the tensor's principal value of largest size. A coupling is the size of eQVzz/h, for the isotope's tabulated quadrupole moment Q (Stone, IAEA, INDC(NDS)-0833, 2021). A site's number counts its element's sites in the structure's order.", "Our tests had no ²H. Where water or a CH₃, NH₃ or NH₄ group turns, a measured coupling is an average, and can be far smaller.", "The remaining notes are on the crystal's structure and ground state.", "In a crystal of molecules, the gap in r²SCAN+rVV10 was typically 35 to 45% narrower than by G₀W₀ in our tests."], "caution": "Some of these results are doubtful; see the notes after them.", "structure": {"cell": {"a": 7.178, "b": 8.347, "c": 12.498, "alpha": 74.62, "beta": 87.25, "gamma": 86.22}, "sites": [["C", "2i", -0.0063, 0.1712, 0.2195], ["C", "2i", 0.0415, 0.7232, 0.9875], ["C", "2i", 0.0498, 0.5764, 0.3486], ["C", "2i", 0.0842, 0.1976, 0.5686], ["C", "2i", 0.0905, 0.2388, 0.1073], ["C", "2i", 0.1046, 0.2983, 0.6399], ["C", "2i", 0.221, 0.0777, 0.5563], ["C", "2i", 0.2304, 0.1677, 0.9472], ["C", "2i", 0.2386, 0.12, 0.0733], ["C", "2i", 0.2701, 0.2781, 0.6989], ["C", "2i", 0.3067, 0.3929, 0.7705], ["C", "2i", 0.3616, 0.3045, 0.8909], ["C", "2i", 0.3822, 0.0553, 0.6168], ["C", "2i", 0.4067, 0.1562, 0.6867], ["C", "2i", 0.4603, 0.5053, 0.7121], ["H", "2i", 0.0009, 0.4509, 0.3646], ["H", "2i", 0.0423, 0.7851, 0.4783], ["H", "2i", 0.0597, 0.9504, 0.7746], ["H", "2i", 0.124, 0.7465, 0.7666], ["H", "2i", 0.1125, 0.6079, 0.2645], ["H", "2i", 0.0921, 0.1567, 0.2859], ["H", "2i", 0.1581, 0.5718, 0.4079], ["H", "2i", 0.1492, 0.3581, 0.1044], ["H", "2i", 0.1813, 0.4715, 0.7768], ["H", "2i", 0.2011, 0.0013, 0.5003], ["H", "2i", 0.2005, -0.0084, 0.1078], ["H", "2i", 0.2548, 0.0627, 0.9107], ["H", "2i", 0.3522, 0.3996, 0.9372], ["H", "2i", 0.379, 0.1292, 0.0999], ["H", "2i", 0.3731, 0.7144, 0.0696], ["H", "2i", 0.4148, 0.5668, 0.3033], ["H", "2i", 0.4666, 0.8594, 0.2669], ["H", "2i", 0.4884, 0.9602, 0.6093], ["O", "2i", 0.0368, 0.2304, 0.9248], ["O", "2i", 0.1985, 0.6587, 0.9907], ["O", "2i", 0.4563, 0.7723, 0.1044], ["Cl", "2i", 0.3906, 0.6327, 0.5796], ["Cl", "2i", 0.4677, 0.3616, 0.2078]], "relaxed_in": "r²SCAN+rVV10", "starting_structure": "a measured one from the Crystallography Open Database"}, "values": {"sites": {"C1": {"Vzz_1e21_V_per_m2": 1.07, "asymmetry": 0.15}, "C2": {"Vzz_1e21_V_per_m2": -4.03, "asymmetry": 0.96}, "C3": {"Vzz_1e21_V_per_m2": 0.7, "asymmetry": 0.33}, "C4": {"Vzz_1e21_V_per_m2": 2.64, "asymmetry": 0.28}, "C5": {"Vzz_1e21_V_per_m2": 0.89, "asymmetry": 0.46}, "C6": {"Vzz_1e21_V_per_m2": 2.79, "asymmetry": 0.33}, "C7": {"Vzz_1e21_V_per_m2": 2.89, "asymmetry": 0.23}, "C8": {"Vzz_1e21_V_per_m2": 4.94, "asymmetry": 0.12}, "C9": {"Vzz_1e21_V_per_m2": 0.97, "asymmetry": 0.88}, "C10": {"Vzz_1e21_V_per_m2": 2.09, "asymmetry": 0.74}, "C11": {"Vzz_1e21_V_per_m2": 1.18, "asymmetry": 0.76}, "C12": {"Vzz_1e21_V_per_m2": 3.0, "asymmetry": 0.46}, "C13": {"Vzz_1e21_V_per_m2": 2.97, "asymmetry": 0.09}, "C14": {"Vzz_1e21_V_per_m2": 2.88, "asymmetry": 0.14}, "C15": {"Vzz_1e21_V_per_m2": -4.64, "asymmetry": 0.69}, "H1": {"Vzz_1e21_V_per_m2": 2.8, "asymmetry": 0.02, "isotope": "2H", "quadrupole_coupling_size_MHz": 0.193, "highest_NQR_line_MHz": 0.146}, "H2": {"Vzz_1e21_V_per_m2": 2.87, "asymmetry": 0.07, "isotope": "2H", "quadrupole_coupling_size_MHz": 0.198, "highest_NQR_line_MHz": 0.152}, "H3": {"Vzz_1e21_V_per_m2": 2.77, "asymmetry": 0.04, "isotope": "2H", "quadrupole_coupling_size_MHz": 0.191, "highest_NQR_line_MHz": 0.145}, "H4": {"Vzz_1e21_V_per_m2": 2.82, "asymmetry": 0.03, "isotope": "2H", "quadrupole_coupling_size_MHz": 0.195, "highest_NQR_line_MHz": 0.148}, "H5": {"Vzz_1e21_V_per_m2": 2.73, "asymmetry": 0.03, "isotope": "2H", "quadrupole_coupling_size_MHz": 0.189, "highest_NQR_line_MHz": 0.143}, "H6": {"Vzz_1e21_V_per_m2": 2.81, "asymmetry": 0.03, "isotope": "2H", "quadrupole_coupling_size_MHz": 0.194, "highest_NQR_line_MHz": 0.147}, "H7": {"Vzz_1e21_V_per_m2": 2.78, "asymmetry": 0.04, "isotope": "2H", "quadrupole_coupling_size_MHz": 0.192, "highest_NQR_line_MHz": 0.146}, "H8": {"Vzz_1e21_V_per_m2": 2.6, "asymmetry": 0.01, "isotope": "2H", "quadrupole_coupling_size_MHz": 0.18, "highest_NQR_line_MHz": 0.135}, "H9": {"Vzz_1e21_V_per_m2": 2.71, "asymmetry": 0.01, "isotope": "2H", "quadrupole_coupling_size_MHz": 0.187, "highest_NQR_line_MHz": 0.141}, "H10": {"Vzz_1e21_V_per_m2": 2.91, "asymmetry": 0.05, "isotope": "2H", "quadrupole_coupling_size_MHz": 0.201, "highest_NQR_line_MHz": 0.154}, "H11": {"Vzz_1e21_V_per_m2": 2.72, "asymmetry": 0.03, "isotope": "2H", "quadrupole_coupling_size_MHz": 0.188, "highest_NQR_line_MHz": 0.142}, "H12": {"Vzz_1e21_V_per_m2": 2.67, "asymmetry": 0.06, "isotope": "2H", "quadrupole_coupling_size_MHz": 0.185, "highest_NQR_line_MHz": 0.141}, "H13": {"Vzz_1e21_V_per_m2": 2.52, "asymmetry": 0.04, "isotope": "2H", "quadrupole_coupling_size_MHz": 0.174, "highest_NQR_line_MHz": 0.133}, "H14": {"Vzz_1e21_V_per_m2": 2.79, "asymmetry": 0.01, "isotope": "2H", "quadrupole_coupling_size_MHz": 0.193, "highest_NQR_line_MHz": 0.145}, "H15": {"Vzz_1e21_V_per_m2": 3.53, "asymmetry": 0.16, "isotope": "2H", "quadrupole_coupling_size_MHz": 0.244, "highest_NQR_line_MHz": 0.193}, "H16": {"Vzz_1e21_V_per_m2": 2.72, "asymmetry": 0.02, "isotope": "2H", "quadrupole_coupling_size_MHz": 0.188, "highest_NQR_line_MHz": 0.142}, "H17": {"Vzz_1e21_V_per_m2": 2.83, "asymmetry": 0.06, "isotope": "2H", "quadrupole_coupling_size_MHz": 0.196, "highest_NQR_line_MHz": 0.15}, "H18": {"Vzz_1e21_V_per_m2": 2.88, "asymmetry": 0.06, "isotope": "2H", "quadrupole_coupling_size_MHz": 0.199, "highest_NQR_line_MHz": 0.152}, "O1": {"Vzz_1e21_V_per_m2": 14.1, "asymmetry": 0.43, "isotope": "17O", "quadrupole_coupling_size_MHz": 8.71, "highest_NQR_line_MHz": 2.53}, "O2": {"Vzz_1e21_V_per_m2": -14.0, "asymmetry": 0.12, "isotope": "17O", "quadrupole_coupling_size_MHz": 8.69, "highest_NQR_line_MHz": 2.6}, "O3": {"Vzz_1e21_V_per_m2": 16.5, "asymmetry": 0.92, "isotope": "17O", "quadrupole_coupling_size_MHz": 10.2, "highest_NQR_line_MHz": 2.74}, "Cl1": {"Vzz_1e21_V_per_m2": 37.0, "asymmetry": 0.02, "Vzz_axis": "towards a neighbouring C", "isotope": "35Cl", "quadrupole_coupling_size_MHz": 73.0, "highest_NQR_line_MHz": 36.5}, "Cl2": {"Vzz_1e21_V_per_m2": 35.8, "asymmetry": 0.03, "Vzz_axis": "towards a neighbouring C", "isotope": "35Cl", "quadrupole_coupling_size_MHz": 70.6, "highest_NQR_line_MHz": 35.3}}}, "ground_state": {"method": "r²SCAN+rVV10", "program": "dft", "energy_above_hull_meV_per_atom": 169, "magnetic_order": "none"}, "notes_on_the_results": {"notes": ["By Löwdin's projections, Cl1's p orbital along the axis of Vzz holds 1.27 electrons, and the two across it 1.95 each on average; Cl2's p orbital along the axis of Vzz holds 1.28 electrons, and the two across it 1.95 each on average. These counts move charge from anions to cations, so they compare only between sites with like neighbours, and to about 0.03 electron. In our tests such counts followed large changes of a gradient, but not always those of about 10%.", "Where the asymmetry is near 1, Vzz's sign and axis say little.", "The remaining notes are on the crystal's structure and ground state.", "Its volume ends 8% smaller than in the measured structure from which it began. The calculation leaves out thermal and zero-point expansion."]}, "run_times": {"this_property": ["r²SCAN+rVV10 single point with electric field gradients (76 atoms, 64 k-points): 32 s on 16 vCPUs (Intel Xeon).", "r²SCAN+rVV10 single point (76 atoms, 64 k-points): 44 s on 16 vCPUs (AMD EPYC).", "Together these used 20 vCPU-minutes."]}}